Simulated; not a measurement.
{"layers_of": "NO", "formula": "NO", "series": "Only the coverage changes.", "face": "C54-TiSi₂(111)", "about": "Part of a network of reactions for the thermal atomic layer deposition of TiSi2 on itself. The slab was cut from the crystal at rev-vdW-DF2's lattice (a = 4.805, b = 8.267, c = 8.541 Å), and is 6.9 Å thick, with its lowest 42% of atoms held and Si outermost. In rev-vdW-DF2 it had the lowest surface energy of 26 endings of 9 low-index faces that aren't polar, each in its smallest cell, at chemical potentials midway between those of the film's equilibria with its two neighbouring solids. In rev-vdW-DF2's tests of this slab with Cl, CO and an adatom, a finer k-mesh than the energies' moved an energy of adsorption by up to 0.01 eV (1.1%), a wider cell (where the site was the same) by 0.006 eV (0.5%), and more held layers by 0.04 eV (3.5%), where the percentages are of those energies' mean size. The film is taken to be this form of the crystal, though it may grow in another, or be amorphous.", "method": "Plane-wave PAW DFT in our DFT code. rev-vdW-DF2 made the structures and vibrations, from starts that learned potentials proposed, and r²SCAN+rVV10, optB88-vdW and RPBE are single points on those structures. optB88-vdW is close kin to rev-vdW-DF2, so their agreement shows little. RPBE has no dispersion, so it binds large fragments too weakly, to the slab and to each other. A star marks what is adsorbed. Energies are electronic, with no zero-point energy unless they say so. PET-MAD ran with D3 dispersion. The slab is Ti24Si48, with its lowest 30 atoms held, in a cell of 1.36 nm² by 22.5 Å, with a dipole correction. Its k-mesh is 2×2 shifted for structures and 3×3 for energies, which are extrapolated from a Gaussian smearing of 0.2 eV. Each energy had a search for lower electronic states. rev-vdW-DF2's also tested for a magnet, and the other methods have spin only where it found one. Each layer is the lowest that was found with every copy whole and touching the slab, and with no atom of the slab over about 1.8 Å from its site. It has to repeat with the cell, so an order that doesn't fit is missed. Copies may not come within bonding distance, of about 1.25 single bonds, except by metal, Si or B atoms, or as bare P. Nothing here tests a layer against breaking up, or against a compound of the film.", "known_errors": ["Against 9 binding energies of H, O and small molecules on Ru, Rh and Ir, derived from measurements, the mean absolute error was 0.33 eV (29% of the mean size) in rev-vdW-DF2, 0.49 (43%) in r²SCAN+rVV10, 0.33 (29%) in optB88-vdW and 0.29 (25%) in RPBE. In rev-vdW-DF2, all of them were too strong. RPBE's error is mostly that of NH₃ and two alkanes, which it binds too weakly or not at all. In rev-vdW-DF2, 7 differences between them of over 0.2 eV (0.61 on average) were 25% off, and 100% had the right sign. So rev-vdW-DF2 missed our pass mark (0.2 eV and 25%, with differences under 50% off and 85% right in sign). Trends between faces are barely tested. No measured case had a halogen, a precursor or a large ligand, or was on Mo or a compound.", "Against the 7 densest layers seen in vacuum on Ru and Rh, the mean absolute error was 0.10 of a layer (17% of the mean size) in rev-vdW-DF2, 0.14 (23%) in r²SCAN+rVV10, 0.10 (17%) in optB88-vdW and 0.08 (14%) in RPBE. Ours end where one more molecule binds by under 30 kT, partly at assumed temperatures, and Cl's and Br's were 56% and 31% too dense in rev-vdW-DF2, though slow sticking may limit the measured ones. Against 2 measured falls of binding with coverage on Ru, the mean absolute error was 0.18 eV (41% of the mean size) in rev-vdW-DF2, 0.15 (34%) in r²SCAN+rVV10, 0.18 (40%) in optB88-vdW and 0.07 (16%) in RPBE. So rev-vdW-DF2 met our pass mark (20% in the layers, and 0.2 eV and 50% in the falls). No measured case was of a large ligand, or on Mo or a compound.", "For 42 random fragments and faces, a search twice as long from another seed differed by 0.010 eV a copy on average over 216 counts (4% of their mean change with coverage), and 0.24 at worst, where no atom of the slab had moved by over 0.8 Å. Where one had, it was 0.037 eV a copy on average over 69 counts (11% of their mean change with coverage), and 0.23 at worst.", "In 54 random cases with no spin in the narrower cells, VASP's r²SCAN+rVV10 gave the changes in a copy's mean energy with coverage within 0.011 eV of this program's on average (2.4% of their mean size), and 0.05 eV at worst."], "search": "At each count the learned potential PET-MAD began 80 to 96 relaxations, of ordered and random arrangements and of changes to the lowest. Another learned potential also ranked the lowest, with short anneals. DFT relaxed up to 4 of each count, and a lower one may exist.", "reaction": "NO(g) → NO*", "how_to_read": "A further copy's energy is the mean for those added since the row before. Structures have z from the clean slab's highest atom. Only the last listed copy vibrates, with everything else still, and it needn't be a typical one.", "clean_face_in_rev-vdW-DF2": {"sides_Å": [[11.89, 0.0], [-3.26, 11.46]], "repeats_of_its_smallest_cell": 6, "work_function_eV": 4.68, "highest_atoms_Å": "Si 5.89 2.70 -2.36; Si -0.05 2.70 -2.36; Si 8.77 6.52 -2.36; Si 2.82 6.52 -2.36; Si 5.70 10.34 -2.36; Si -0.24 10.34 -2.36; Ti 1.99 1.18 -1.77; Ti 7.94 1.18 -1.77; Ti 4.87 5.00 -1.77; Ti -1.08 5.00 -1.77; Ti 1.80 8.82 -1.77; Ti 7.74 8.82 -1.77; Ti 4.92 0.45 -1.00; Ti 10.87 0.45 -1.00; Ti 7.80 4.27 -1.00; Ti 1.86 4.27 -1.00; Ti 4.73 8.09 -1.00; Ti -1.21 8.09 -1.00; Si 3.81 2.75 -0.64; Si 9.75 2.75 -0.64; Si 6.68 6.57 -0.64; Si 0.74 6.57 -0.64; Si 3.61 10.39 -0.64; Si -2.33 10.39 -0.64; Si 6.14 2.61 0.00; Si 0.20 2.61 0.00; Si 9.02 6.43 0.00; Si 3.07 6.43 0.00; Si 5.95 10.25 0.00; Si 0.01 10.25 0.00"}, "layers": [{"copies": 1, "per_nm²": 0.7, "each_further_copy_eV": {"rev-vdW-DF2": -2.67, "r²SCAN+rVV10": -2.57, "optB88-vdW": -2.69, "RPBE": -1.69, "range": "1.00 eV, 42% of their mean size (0.12 eV without RPBE)", "signs": "agree"}, "in_rev-vdW-DF2": {"copies_by_their_bonds": {"N to 1 Si and 2 Ti; O to 1 Si and 1 Ti": 1}, "bonds_to_the_slab_Å": {"N–Si": "1.78", "N–Ti": "2.08 to 2.18", "O–Si": "1.80", "O–Ti": "2.12"}, "mean_bader_charge_e": -2.07, "work_function_eV": 4.72, "largest_move_of_a_slab_atom_Å": 0.31, "the_last_copy's_wavenumbers_cm-1": "273 325 359 441 613 733", "structure_Å": "N 9.72 4.89 0.09; O 9.12 3.67 0.67"}}, {"copies": 4, "per_nm²": 2.9, "each_further_copy_eV": {"rev-vdW-DF2": -2.64, "r²SCAN+rVV10": -2.54, "optB88-vdW": -2.67, "RPBE": -1.61, "range": "1.06 eV, 45% of their mean size (0.13 eV without RPBE)", "signs": "agree"}, "mean_of_all_copies_eV": {"rev-vdW-DF2": -2.65, "r²SCAN+rVV10": -2.55, "optB88-vdW": -2.67, "RPBE": -1.63}, "in_rev-vdW-DF2": {"copies_by_their_bonds": {"N to 1 Si and 2 Ti; O to 1 Si and 1 Ti": 3, "N to 2 Si and 2 Ti; O to 1 Si and 1 Ti": 1}, "bonds_to_the_slab_Å": {"N–Si": "1.76 to 2.37", "N–Ti": "2.03 to 2.21", "O–Si": "1.79 to 1.84", "O–Ti": "2.10 to 2.14"}, "to_the_nearest_other_copy_Å": "3.52 to 3.94", "mean_bader_charge_e": -2.09, "work_function_eV": 4.79, "largest_move_of_a_slab_atom_Å": 0.34, "the_last_copy_is_bonded": "N to 2 Si and 2 Ti; O to 1 Si and 1 Ti", "the_last_copy's_wavenumbers_cm-1": "268 313 365 439 598 725", "structure_Å": "N 3.91 4.23 -0.23; O 3.00 4.89 0.73; N 6.95 0.97 0.05; O 6.33 -0.22 0.67; N 9.82 4.79 0.07; O 9.23 3.59 0.66; N 6.73 8.55 0.04; O 6.10 7.38 0.69"}}, {"copies": 6, "per_nm²": 4.4, "each_further_copy_eV": {"rev-vdW-DF2": -2.49, "r²SCAN+rVV10": -2.4, "optB88-vdW": -2.51, "RPBE": -1.49, "range": "1.02 eV, 46% of their mean size (0.11 eV without RPBE)", "signs": "agree"}, "mean_of_all_copies_eV": {"rev-vdW-DF2": -2.59, "r²SCAN+rVV10": -2.5, "optB88-vdW": -2.62, "RPBE": -1.58}, "in_rev-vdW-DF2": {"copies_by_their_bonds": {"N to 1 Si and 2 Ti; O to 1 Si and 1 Ti": 6}, "bonds_to_the_slab_Å": {"N–Si": "1.77", "N–Ti": "2.07 to 2.20", "O–Si": "1.80", "O–Ti": "2.12"}, "to_the_nearest_other_copy_Å": "3.52", "mean_bader_charge_e": -2.08, "work_function_eV": 4.83, "largest_move_of_a_slab_atom_Å": 0.32, "the_last_copy's_wavenumbers_cm-1": "272 339 372 429 609 712", "structure_Å": "N 6.76 8.60 0.03; O 6.14 7.41 0.65; N 6.96 0.96 0.03; O 6.34 -0.23 0.65; N 3.89 4.78 0.03; O 3.27 3.59 0.65; N 0.82 8.60 0.03; O 0.20 7.41 0.65; N 1.01 0.96 0.03; O 0.40 -0.23 0.65; N 9.83 4.78 0.03; O 9.21 3.59 0.65"}}, {"copies": 8, "per_nm²": 5.9, "each_further_copy_eV": {"rev-vdW-DF2": -1.52, "r²SCAN+rVV10": -1.6, "optB88-vdW": -1.57, "RPBE": -0.67, "range": "0.93 eV, 69% of their mean size (0.08 eV without RPBE)", "signs": "agree"}, "mean_of_all_copies_eV": {"rev-vdW-DF2": -2.33, "r²SCAN+rVV10": -2.27, "optB88-vdW": -2.36, "RPBE": -1.36}, "in_rev-vdW-DF2": {"copies_by_their_bonds": {"N to 1 Si and 2 Ti; O to 1 Si and 1 Ti": 4, "N to 2 Si and 2 Ti; O to 1 Si and 1 Ti": 2, "N to 1 Si and 1 Ti; O to 1 Si": 2}, "bonds_to_the_slab_Å": {"N–Si": "1.70 to 2.35", "N–Ti": "1.84 to 2.23", "O–Si": "1.67 to 1.82", "O–Ti": "2.11 to 2.27"}, "to_the_nearest_other_copy_Å": "2.73 to 3.44", "mean_bader_charge_e": -2.03, "work_function_eV": 5.15, "largest_move_of_a_slab_atom_Å": 0.76, "the_last_copy_is_bonded": "N to 1 Si and 1 Ti; O to 1 Si", "the_last_copy's_wavenumbers_cm-1": "125 300 314 519 564 987", "structure_Å": "N 3.96 4.82 0.01; O 3.38 3.62 0.61; N 9.68 3.96 -0.49; O 10.24 4.95 0.43; N 0.84 8.58 0.05; O 0.20 7.39 0.65; N 6.79 8.59 0.05; O 6.19 7.37 0.60; N 1.02 1.09 -0.01; O 0.56 -0.15 0.63; N 10.34 1.56 0.93; O 11.24 2.52 1.62; N 6.94 0.98 0.04; O 6.37 -0.28 0.58; N 7.12 3.72 0.86; O 6.49 3.14 2.00"}}, {"copies": 10, "per_nm²": 7.3, "mean_of_all_copies_eV": {"rev-vdW-DF2": -2.24, "r²SCAN+rVV10": -2.23, "optB88-vdW": -2.26, "RPBE": -1.34}, "in_rev-vdW-DF2": {"copies_by_their_bonds": {"N to 1 Si and 2 Ti; O to 1 Si and 1 Ti": 4, "N to 2 Si and 2 Ti; O to 1 Si": 2, "N to 1 Si and 1 Ti; O to 1 Si": 2, "N to 2 Si and 1 Ti; O to 1 Si": 2}, "bonds_to_the_slab_Å": {"N–Si": "1.73 to 2.37", "N–Ti": "1.80 to 2.28", "O–Si": "1.69 to 1.82", "O–Ti": "2.12 to 2.23"}, "to_the_nearest_other_copy_Å": "2.61 to 3.15", "mean_bader_charge_e": -1.94, "work_function_eV": 5.59, "largest_move_of_a_slab_atom_Å": 1.29, "the_last_copy_is_bonded": "N to 2 Si and 2 Ti; O to 1 Si", "the_last_copy's_wavenumbers_cm-1": "183 292 364 474 543 740", "structure_Å": "N 0.70 1.02 0.02; O 0.49 -0.35 0.48; N 9.76 4.51 -0.11; O 9.90 5.08 1.31; N 6.94 3.79 0.76; O 6.11 3.24 1.70; N 6.70 1.24 -0.12; O 6.47 -0.03 0.53; N 0.64 11.59 1.00; O -0.18 12.68 1.59; N 0.87 8.68 0.09; O 0.30 7.43 0.65; N 1.24 3.53 0.79; O 0.64 3.06 1.93; N 6.62 11.81 0.73; O 7.28 12.40 1.87; N 6.82 8.75 0.04; O 6.28 7.50 0.62; N 4.05 3.90 0.00; O 3.87 4.89 1.09"}}, {"copies": 14, "per_nm²": 10.3, "mean_of_all_copies_eV": {"rev-vdW-DF2": -2.12, "r²SCAN+rVV10": -2.13, "optB88-vdW": -2.16, "RPBE": -1.29}, "in_rev-vdW-DF2": {"copies_by_their_bonds": {"N to 1 Si and 2 Ti; O to 1 Si and 1 Ti": 4, "N to 2 Si and 2 Ti; O to 1 Si": 2, "N to 2 Si and 1 Ti; O to 1 Si": 2, "N to 1 Si": 2, "N to 1 Si and 1 Ti": 2, "N to 1 Si and 2 Ti; O to 1 Si": 1, "N to 1 Si and 1 Ti; O to 1 Si": 1}, "bonds_to_the_slab_Å": {"N–Si": "1.74 to 2.25", "N–Ti": "1.82 to 2.28", "O–Si": "1.68 to 1.81", "O–Ti": "2.16 to 2.29"}, "to_the_nearest_other_copy_Å": "2.61 to 2.92", "mean_bader_charge_e": -1.74, "work_function_eV": 5.98, "moment_of_the_cell_μB": 3.31, "largest_move_of_a_slab_atom_Å": 1.64, "the_last_copy_is_bonded": "N to 1 Si", "the_last_copy's_wavenumbers_cm-1": "62 92 121 278 415 1550", "structure_Å": "N 9.76 4.31 -0.09; O 9.76 5.08 1.30; N -0.15 -0.53 0.72; O 0.42 0.50 1.64; N 3.91 3.82 -0.05; O 3.23 4.81 0.95; N 4.25 -0.24 0.85; O 3.91 1.06 1.54; N 0.48 8.77 0.10; O 0.26 7.42 0.59; N 6.10 10.13 2.60; O 6.67 10.41 3.63; N 3.07 7.95 0.07; O 3.05 8.77 1.31; N 6.98 3.68 0.75; O 6.18 3.06 1.71; N 9.35 8.03 0.64; O 8.78 8.22 1.71; N 6.67 0.80 0.02; O 6.94 -0.06 1.19; N 6.53 9.02 -0.06; O 6.26 7.66 0.57; N 9.29 0.31 0.00; O 9.99 1.54 0.57; N 0.89 3.37 0.78; O 0.52 4.09 1.72; N -0.55 9.69 2.66; O -1.40 9.57 3.51"}}, {"copies": 18, "per_nm²": 13.2, "mean_of_all_copies_eV": {"rev-vdW-DF2": -1.93, "r²SCAN+rVV10": -1.95, "optB88-vdW": -1.99, "RPBE": -1.12}, "in_rev-vdW-DF2": {"copies_by_their_bonds": {"N to 1 Si and 2 Ti; O to 1 Si": 6, "N to 1 Si": 6, "N to 1 Ti": 2, "N to 1 Si and 2 Ti; O to 1 Si and 1 Ti": 2, "N to 2 Si and 1 Ti; O to 1 Si and 1 Ti": 2}, "bonds_to_the_slab_Å": {"N–Si": "1.72 to 1.96", "N–Ti": "1.87 to 2.22", "O–Si": "1.68 to 2.28", "O–Ti": "1.99 to 2.15"}, "to_the_nearest_other_copy_Å": "2.62 to 2.84", "mean_bader_charge_e": -1.43, "work_function_eV": 5.94, "moment_of_the_cell_μB": 0.0, "largest_move_of_a_slab_atom_Å": 1.17, "the_last_copy_is_bonded": "N to 1 Si", "the_last_copy's_wavenumbers_cm-1": "90 97 163 288 393 1548", "structure_Å": "N 5.47 7.81 0.66; O 5.99 7.91 1.73; N -0.48 7.81 0.66; O 0.05 7.91 1.73; N 3.98 4.45 -0.13; O 4.15 5.19 1.17; N 9.92 4.45 -0.13; O 10.10 5.19 1.17; N 6.90 0.01 -0.54; O 6.33 0.82 0.60; N 0.96 0.01 -0.55; O 0.38 0.82 0.60; N 6.65 10.96 2.60; O 6.22 11.36 3.64; N 0.71 10.95 2.60; O 0.26 11.34 3.65; N 1.41 2.52 2.59; O 1.29 1.48 3.16; N 7.35 2.52 2.59; O 7.24 1.48 3.16; N 7.70 5.95 0.42; O 7.28 4.73 0.98; N 1.76 5.95 0.42; O 1.33 4.73 0.98; N 9.31 0.85 0.10; O 9.63 1.95 1.07; N 3.37 0.85 0.10; O 3.69 1.95 1.07; N 7.46 9.93 0.09; O 8.52 9.71 1.14; N 1.51 9.93 0.09; O 2.57 9.71 1.14; N 3.15 7.20 2.52; O 3.58 8.07 3.23; N 9.10 7.20 2.52; O 9.52 8.07 3.23"}}], "denser_layers": "With 24 copies DFT's relaxations left no such layer: two copies came within bonding distance (1 start). So the last row is where the search ended, and a real layer may saturate before or after it.", "unevenness": "In rev-vdW-DF2 these counts lie above patches of a thinner and a denser layer: 8 (0.48 eV a cell), 10 (0.25 eV a cell). Either the copies gather into islands, or the denser layer rebuilds the face, or the cell or the search missed a lower arrangement.", "lower_structures": ["In rev-vdW-DF2, with 8 in the cell, a start in which a copy broke up ended 18.43 eV a cell lower, so that layer is at best metastable.", "In rev-vdW-DF2, with 10 in the cell, a start in which a copy broke up ended 22.17 eV a cell lower, so that layer is at best metastable.", "In rev-vdW-DF2, with 14 in the cell, a start in which a copy broke up ended 13.58 eV a cell lower, so that layer is at best metastable."], "whether_the_methods_agree_on_further_copies": {"margin_eV": 0.05, "on_each_member's_sign": {"agree": 4, "disagree": 0}, "on_each_pair's_order": {"agree": 5, "disagree": 0, "too_close_to_tell": 1}}, "doubts": ["Some of these results are doubtful; see the notes after them."], "notes_on_the_results": {"doubts": ["The layer of 14 has a force of 1.31 eV/Å in the run that gave its energy.", "The layer of 18 had the program's warning on its electronic state: changed order.", "The layer of 12 has no energy. In DFT a copy broke up.", "With 10, 14, 18 in the cell, atoms of the slab move by up to 1.6 Å, which the listed structures don't show. So those energies include a lifting of atoms or a rebuilding of the face, which wasn't searched for itself. They can lie several eV a cell above the lowest, so no further copy's energy is listed between such a row and the next."]}, "run_times": ["a search for a fragment's layers with the learned potential PET-MAD (120 atoms): 10,379 s on 16 vCPUs (AMD EPYC).", "anneals by molecular dynamics, and relaxations with a learned potential, and not DFT, 9 runs (74 to 120 atoms): 25 to 107 s each on one shared H100.", "relaxations with a learned potential, and not DFT, 9 runs (74 to 120 atoms): 1 to 8 s each on one shared H100.", "rev-vdW-DF2 relaxation of a slab in our DFT code, 36 runs (72 to 120 atoms): 25 to 828 s each on 16 vCPUs (AMD EPYC, Intel Xeon).", "rev-vdW-DF2 single point on a slab in our DFT code, with a search for lower electronic states, 10 runs (72 to 108 atoms): 15 to 1,952 s each on 16 vCPUs (AMD EPYC).", "r²SCAN+rVV10 single point on a slab in our DFT code, with a search for lower electronic states, 7 runs (72 to 100 atoms): 68 to 386 s each on 16 vCPUs (AMD EPYC, Intel Xeon).", "optB88-vdW single point on a slab in our DFT code, with a search for lower electronic states, 7 runs (72 to 100 atoms): 23 to 303 s each on 16 vCPUs (AMD EPYC).", "RPBE single point on a slab in our DFT code, with a search for lower electronic states, 7 runs (72 to 100 atoms): 31 to 168 s each on 16 vCPUs (AMD EPYC, Intel Xeon).", "rev-vdW-DF2 force constants of an adsorbate by finite differences in our DFT code, 7 runs (74 to 108 atoms): 178 to 463 s each on 16 vCPUs (AMD EPYC, Intel Xeon).", "rev-vdW-DF2 single point on a slab in our DFT code, with a search for lower electronic states (108 atoms): 449 s on 32 vCPUs (Intel Xeon).", "r²SCAN+rVV10 single point on a slab in our DFT code, with a search for lower electronic states (108 atoms): 282 s on 32 vCPUs (Intel Xeon).", "optB88-vdW single point on a slab in our DFT code, with a search for lower electronic states (108 atoms): 190 s on 32 vCPUs (AMD EPYC).", "RPBE single point on a slab in our DFT code, with a search for lower electronic states (108 atoms): 125 s on 32 vCPUs (AMD EPYC)."]}